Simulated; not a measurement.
{"fragment": "CH2C(CH2)NCHC", "formula": "C5H5N", "face": "NiSi₂(111)", "about": "Part of a network of reactions for the thermal atomic layer deposition of NiSi2 on itself. The slab was cut from the crystal at rev-vdW-DF2's lattice (a = 5.437 Å), and is 10.9 Å thick, with its lowest 50% of atoms held and Si outermost. In rev-vdW-DF2 it had the lowest surface energy of 18 endings of 9 low-index faces that aren't polar, each in its smallest cell, at chemical potentials midway between those of the film's equilibria with its two neighbouring solids. In rev-vdW-DF2's tests of this slab with Cl, CO and an adatom, a finer k-mesh than the energies' moved an energy of adsorption by up to 0.02 eV (2.5%), a wider cell (where the site was the same) by 0.009 eV (1.1%), and more held layers by 0.01 eV (1.2%), where the percentages are of those energies' mean size.", "method": "Plane-wave PAW DFT. rev-vdW-DF2 made the structures and vibrations, from starts that learned potentials proposed, and r²SCAN+rVV10, optB88-vdW and RPBE are single points on those structures. optB88-vdW is close kin to rev-vdW-DF2, so their agreement shows little, and RPBE has no dispersion, so it binds large fragments too weakly. A star marks what is adsorbed. Each fragment is alone in its cell on a clean face, where a film that grows is crowded and rough. Energies are electronic, with no zero-point energy unless they say so. The slab is Ni36Si72, with its lowest 54 atoms held, in a cell of 1.15 nm² by 27.5 Å, with a dipole correction. Its k-mesh is 2×2 shifted for structures and 3×3 shifted for energies, which are extrapolated from a Gaussian smearing of 0.2 eV. Each energy had a search for lower electronic states. rev-vdW-DF2's also tested for a magnet, and the other methods have spin only where it found one. Free molecules and solids were relaxed in rev-vdW-DF2 too, in cells and meshes of their own, and each method has one cutoff for them and the slab. Atoms count as bonded within 1.22 times the sum of their covalent radii plus 0.1 Å, and hollows of different stacking aren't told apart. Wavenumbers are with the slab held still, so by the reduced mass the stretch of a bond to one of its atoms is too low, by up to about half where that atom is much the lighter.", "search": "The learned potential PET-MAD relaxed 112 starts, which were made by docking it at random sites. It then tried 96 changes to the lowest. Another learned potential relaxed 144 more starts. DFT relaxed 3 of the proposed structures.", "known_errors": ["Against 9 binding energies of H, O and small molecules on Ru, Rh and Ir, derived from measurements, the mean absolute error was 0.33 eV (29% of the mean size) in rev-vdW-DF2, 0.49 (43%) in r²SCAN+rVV10, 0.33 (29%) in optB88-vdW and 0.29 (25%) in RPBE. In rev-vdW-DF2, all of them were too strong. RPBE's error is mostly that of NH₃ and two alkanes, which it binds too weakly or not at all. In rev-vdW-DF2, 7 differences between them of over 0.2 eV (0.61 on average) were 25% off, and 100% had the right sign. So rev-vdW-DF2 missed our pass mark (0.2 eV and 25%, with differences under 50% off and 85% right in sign). Trends between faces are barely tested. No measured case had a halogen, a precursor or a large ligand, or was on Mo or a compound.", "A random 75 early fragments were searched again, about three times as hard and from another seed. In rev-vdW-DF2 that found a state over 0.1 eV lower (3% of a mean formation energy) in 6 of them, by at most 0.8 eV. The larger ones among them had had about 50 to 65 starts on PET-MAD, where later ones have 112."], "first_starts_that_became_something_else_on_PET-MAD": {"cyclo[C(CH2)CH2CCHN]*": 5, "CH2C(CH2)NCCH*": 4, "cyclo[C(NCHC)CH2CH2]*": 2, "cyclo[C(CH2)2CCHN]*": 2, "others": 1}, "formation_energy_eV": {"reaction": "5 CH4(g) + NH3(g) → CH2C(CH2)NCHC* + 9 H2(g)", "rev-vdW-DF2": 6.07, "r²SCAN+rVV10": 6.78, "optB88-vdW": 5.97, "RPBE": 7.97, "range": "2.00 eV, 30% of their mean size (0.81 eV without RPBE)", "signs": "agree"}, "in_rev-vdW-DF2": {"bonded": "C to 1 Ni and 1 Si; N to 1 Si; C to 1 Si (×2)", "bonds_to_the_slab_Å": {"C1–Si(s)": [1.8], "C1–Ni(s)": [1.99], "N4–Si(s)": [1.96], "C6–Si(s)": [2.03], "C9–Si(s)": [2.0]}, "own_bonds_Å": {"C1–C2": 1.33, "C2–N4": 1.45, "N4–C5": 1.36, "C5–C6": 1.47, "C5–C9": 1.47}, "bader_charge_e": -2.33, "bader_charges_e": {"C1": -0.98, "C2": 0.27, "N4": -1.29, "C5": 0.46, "C6": -0.5, "C9": -0.51}, "work_function_eV": {"clean": 4.74, "with_it": 4.14}, "d_band_centre_of_the_bonded_atoms_when_clean_eV": -2.67, "largest_move_of_a_slab_atom_Å": 0.19, "poses_and_their_eV_above_it_on_the_structures_mesh": [["C to 1 Ni and 1 Si; N to 1 Si; C to 1 Si (×2)", 0.0], ["C to 1 Ni and 2 Si; N to 1 Si; C to 1 Si", 0.51], ["C to 1 Ni and 2 Si; C to 1 Si (×2)", 0.6]], "structure_Å": "C1 0.00 0.00 1.04; C2 -0.43 -0.72 2.08; H3 -0.59 -0.36 3.10; N4 -0.73 -2.12 1.86; C5 0.31 -2.98 1.99; C6 1.68 -2.46 2.00; H7 2.43 -3.19 2.32; H8 1.80 -1.50 2.53; C9 0.10 -4.43 1.92; H10 0.88 -4.98 2.47; H11 -0.90 -4.72 2.27; Ni(s) 0.22 -0.82 -0.75; Si(s) 0.22 1.52 0.10; Si(s) -1.64 -2.03 0.12; Si(s) 2.10 -2.00 0.07; Si(s) 0.22 -5.13 0.04"}, "run_times": ["a search for a fragment's poses with the learned potential PET-MAD (119 atoms): 853 s on 16 vCPUs (AMD EPYC).", "relaxations with a learned potential, and not DFT (119 atoms): 18 s on one shared H100.", "rev-vdW-DF2 relaxation of a slab, 4 runs (108 to 119 atoms): 33 to 286 s each on 16 vCPUs (AMD EPYC, Intel Xeon).", "rev-vdW-DF2 single point on a slab, with a search for lower electronic states, 3 runs (108 to 119 atoms): 26 to 442 s each on 16 vCPUs (AMD EPYC, Intel Xeon).", "r²SCAN+rVV10 single point on a slab, with a search for lower electronic states, 2 runs (108 to 119 atoms): 128 to 143 s each on 16 vCPUs (AMD EPYC).", "optB88-vdW single point on a slab, with a search for lower electronic states, 2 runs (108 to 119 atoms): 47 to 119 s each on 16 vCPUs (AMD EPYC, Intel Xeon).", "RPBE single point on a slab, with a search for lower electronic states, 2 runs (108 to 119 atoms): 45 s each on 16 vCPUs (AMD EPYC).", "rev-vdW-DF2 force constants of an adsorbate by finite differences in the DFT code, 2 runs (119 atoms): 575 to 861 s each on 16 vCPUs (AMD EPYC, Intel Xeon)."]}